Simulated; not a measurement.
{"formula": "Mg14CdZnO16", "space_group": "P4/mmm", "property": "electric field gradients and quadrupole couplings", "method": {"name": "r²SCAN", "program": "dft", "known_error": "In our tests on 74 crystals, 83 quadrupole couplings of various elements lay typically 10% from the measured ones, and within 25% four times in five, though small ones can be far off."}, "notes": ["The gradients are for atoms at rest. Vzz is the tensor's principal value of largest size. A coupling is the size of eQVzz/h, for the isotope's tabulated quadrupole moment Q (Stone, IAEA, INDC(NDS)-0833, 2021). A site's number counts its element's sites in the structure's order.", "The remaining notes are on the crystal's structure and ground state.", "The gap in r²SCAN is typically 20 to 30% too narrow, by our tests."], "caution": "Some of these results are doubtful; see the notes after them.", "structure": {"cell": {"a": 8.503, "c": 4.259}, "sites": [["Mg", "2e", 0, 0.5, 0.5], ["Mg", "4k", 0.2526, 0.2526, 0.5], ["Mg", "4l", 0.2554, 0, 0], ["Mg", "4n", 0.2507, 0.5, 0], ["Cd", "1b", 0, 0, 0.5], ["Zn", "1d", 0.5, 0.5, 0.5], ["O", "1a", 0, 0, 0], ["O", "1c", 0.5, 0.5, 0], ["O", "2f", 0, 0.5, 0], ["O", "4j", 0.2499, 0.2499, 0], ["O", "4m", 0.265, 0, 0.5], ["O", "4o", 0.2495, 0.5, 0.5]], "relaxed_in": "r²SCAN", "starting_structure": "a calculated one from the Materials Project"}, "values": {"sites": {"Mg1": {"Vzz_1e21_V_per_m2": -1.72, "asymmetry": 0.06, "isotope": "25Mg", "quadrupole_coupling_size_MHz": 8.26, "highest_NQR_line_MHz": 2.47}, "Mg2": {"Vzz_1e21_V_per_m2": -0.27, "asymmetry": 0.8, "isotope": "25Mg", "quadrupole_coupling_size_MHz": 1.3, "highest_NQR_line_MHz": 0.356}, "Mg3": {"Vzz_1e21_V_per_m2": 0.084, "asymmetry": 0.76, "isotope": "25Mg", "quadrupole_coupling_size_MHz": 0.405, "highest_NQR_line_MHz": 0.111}, "Mg4": {"Vzz_1e21_V_per_m2": 0.04, "asymmetry": 0.42, "isotope": "25Mg", "quadrupole_coupling_size_MHz": 0.195, "highest_NQR_line_MHz": 0.057}, "Cd": {"Vzz_1e21_V_per_m2": -7.54, "asymmetry": 0.0}, "Zn": {"Vzz_1e21_V_per_m2": 0.52, "asymmetry": 0.0, "Vzz_axis": "along c (towards a neighbouring O)", "isotope": "67Zn", "quadrupole_coupling_size_MHz": 1.52, "highest_NQR_line_MHz": 0.457}, "O1": {"Vzz_1e21_V_per_m2": 2.79, "asymmetry": 0.0, "isotope": "17O", "quadrupole_coupling_size_MHz": 1.72, "highest_NQR_line_MHz": 0.517}, "O2": {"Vzz_1e21_V_per_m2": 3.31, "asymmetry": 0.0, "isotope": "17O", "quadrupole_coupling_size_MHz": 2.05, "highest_NQR_line_MHz": 0.614}, "O3": {"Vzz_1e21_V_per_m2": 0.71, "asymmetry": 0.2, "isotope": "17O", "quadrupole_coupling_size_MHz": 0.439, "highest_NQR_line_MHz": 0.131}, "O4": {"Vzz_1e21_V_per_m2": -0.153, "asymmetry": 0.79, "isotope": "17O", "quadrupole_coupling_size_MHz": 0.095, "highest_NQR_line_MHz": 0.026}, "O5": {"Vzz_1e21_V_per_m2": 0.29, "asymmetry": 0.82, "isotope": "17O", "quadrupole_coupling_size_MHz": 0.181, "highest_NQR_line_MHz": 0.049}, "O6": {"Vzz_1e21_V_per_m2": 1.48, "asymmetry": 0.34, "isotope": "17O", "quadrupole_coupling_size_MHz": 0.919, "highest_NQR_line_MHz": 0.269}}}, "ground_state": {"method": "r²SCAN", "program": "dft", "energy_above_hull_meV_per_atom": 37, "magnetic_order": "none"}, "notes_on_the_results": {"notes": ["Where the asymmetry is near 1, Vzz's sign and axis say little."]}, "run_times": {"this_property": ["r²SCAN single point with electric field gradients (32 atoms, 108 k-points): 18 s on 4 vCPUs (AMD EPYC)."]}}